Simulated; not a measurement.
{"formula": "TmMn2Ge2", "space_group": "I4/mmm", "property": "plasma frequency and Fermi velocity", "method": {"name": "r²SCAN", "program": "Our DFT code and BoltzTraP2 26.3.1", "known_error": "In our tests on 28 metals, its plasma frequencies missed the measured ones by 13% in the median and were mostly too high, most of all in the magnets Fe and FeSn, at 1.7 and 2.6 times the measured."}, "notes": ["BoltzTraP2 interpolated the bands from 162 irreducible k-points. The sums over the Fermi surface are at 300 K, without spin–orbit coupling. The plasma frequency is Drude's, unscreened. All electrons are taken to have one mean free path λ, which isn't calculated. Correlations that make electrons heavier are left out.", "These are the figures of the magnetic order that is given, and can change much with that order.", "The remaining notes are on the crystal's structure and ground state.", "Tm is calculated as trivalent, with its 4f electrons held in the core, so their moment and levels are left out. Its PAW file is pslibrary's, regenerated with an added f projector that was set by agreement with VASP.", "r²SCAN can give a metal moments that are too large, or that the real one lacks, and can choose the wrong order.", "r²SCAN's large moments on Mn made several metals' volumes over 5% too large in our tests."], "caution": "The crystal's structure or ground state is in some doubt; see the notes after the results.", "structure": {"cell": {"a": 4.033, "c": 10.839}, "sites": [["Tm", "2a", 0, 0, 0], ["Mn", "4d", 0, 0.5, 0.25], ["Ge", "4e", 0, 0, 0.3854]], "relaxed_in": "r²SCAN", "starting_structure": "a calculated one from the Materials Project"}, "values": {"plasma_frequency_eV": 1.76, "rms_fermi_velocity_1e5_m_per_s": 1.92, "resistivity_times_mean_free_path_1e-16_ohm_m2": 35.1, "lowest_plasma_frequency_eV": 1.62, "highest_plasma_frequency_eV": 2.02, "resistivity_times_mean_free_path_along_best_axis_1e-16_ohm_m2": 33.9, "resistivity_times_mean_free_path_along_worst_axis_1e-16_ohm_m2": 35.7}, "ground_state": {"method": "r²SCAN", "program": "our DFT code", "energy_above_hull_meV_per_atom": 0, "magnetic_order_without_4f_moments": "antiferromagnetic"}, "notes_on_the_results": {"notes": ["The plasma frequency is 1.62 eV in the ab plane and 2.02 along c, with a root mean square of 1.76. On their own k-mesh, these sums have 0.57 states per eV and atom at the Fermi level.", "The resistivity times λ is 35.7 × 10⁻¹⁶ Ω m² in the ab plane and 33.9 along c, with a harmonic mean of 35.1.", "The remaining notes are on the crystal's structure and ground state.", "In its magnetic order, a distortion shifts atoms by up to 0.03 Å, which is averaged out in the structure that is given."]}, "run_times": {"this_property": ["Our DFT code, r²SCAN single point with band energies, 5 runs (20 atoms, 400 k-points, spin-polarised): from 52 s (bands at 40 k-points) to 2.1 min (bands at 320 k-points) on 16 vCPUs (AMD EPYC), summing to 6.8 min.", "BoltzTraP2, band interpolation and Boltzmann transport, 3 runs (20 atoms): from 3 s (28 bands, 77 irreducible k-points) to 4 s (26 bands, 162 irreducible k-points) on 4 vCPUs (AMD EPYC), summing to 11 s.", "Together these used 1.8 vCPU-hours."]}}